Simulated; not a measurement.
{"formula": "K2Mn3Cl8", "space_group": "C2/m", "property": "lattice thermal conductivity", "of": {"temperature_K": 600}, "method": {"name": "the phonons' Boltzmann equation with three-phonon, four-phonon and isotope scattering but none by spins, and wave-like tunnelling between branches, on forces from r²SCAN+U+rVV10", "program": "The DFT code, phono3py 4.13 and FourPhonon 1.3, with our own scripts for the force constants", "known_error": "In our tests near 300 K, some in PBEsol, crystals that were too anharmonic for this method or had imaginary modes came out at 0.3 to 4 times the measured value."}, "notes": ["The crystal is taken as perfectly ordered, and any mixing of its elements on one kind of site, as in a solid solution, would usually lower the conductivity, and greatly if their masses differ widely.", "An element's sites are numbered in the order in which the structure lists them.", "Wavevectors q are in the reciprocal axes of the conventional cell.", "The remaining notes are on the crystal's structure and ground state.", "In our tests on five chlorides and bromides, the gap in r²SCAN with a U was up to 1.5 eV too narrow.", "r²SCAN+U+rVV10 can choose the wrong magnetic order, or give one to a crystal that really has none."], "caution": "Some of these results are doubtful; see the notes after them.", "values": {"conductivity_W_per_m_K": null}, "structure": {"cell": {"a": 14.82, "b": 7.557, "c": 6.522, "beta": 107.93}, "sites": [["K", "4i", 0.2637, 0, 0.8322], ["Mn", "2a", 0, 0, 0], ["Mn", "4h", 0, 0.2608, 0.5], ["Cl", "4i", 0.0992, 0, 0.401], ["Cl", "4i", 0.3918, 0, 0.5482], ["Cl", "8j", 0.0981, 0.2325, 0.8916]], "relaxed_in": "r²SCAN+U+rVV10 (U = 1.7 eV on Mn)", "starting_structure": "a calculated one from the Alexandria database"}, "ground_state": {"method": "r²SCAN+U+rVV10", "program": "dft", "energy_above_hull_meV_per_atom": 25, "magnetic_order": "antiferromagnetic"}, "notes_on_the_results": {"notes": ["The conductivity isn't settled, since in displacements as large as thermal motion's at 600 K the cubic forces are 37.0% of the harmonic ones, and we trust force constants of the lattice at rest only up to 30%. The fitted force constants give no imaginary phonon.", "Its phonons' widths are on average 13.1% of their frequencies, where we trust this perturbation theory only up to 8%. The solution itself came to 0.76 W/(m K), as a mean over directions. That and the figures below may be far off, and count as no values. In our tests, crystals that were too anharmonic mostly came out at 0.4 to 0.9 times their measured conductivities, but CuI at 4 times. The force constants were fitted to the forces in 54 randomly displaced supercells, with Born charges found by perturbation theory with PBEsol+U, on the crystal as relaxed in that, with a U of 3.9 eV on Mn.", "By direction, the solution came to 0.66 W/(m K) along a, 0.75 along b and 0.90 along c, and its principal values are 0.64, 0.75 and 0.90. The lowest lies along the normal to b and c.", "The forces are those of the antiferromagnetic state that was calculated, at 0 K. Its spins then have less symmetry than the crystal, so the fit averages the force constants over their domains, and misses the harmonic forces by 0.2%. Heat that the spins carry is left out, and so is their scattering of phonons. That scattering would lower the lattice's part, above all where the spins are disordered. In our test at 300 K, MnF₂, MnO and MnTe, and NiO and Fe₂O₃ with a U, came out at 0.7 to 1.4 times their measured conductivities, but Cr₂O₃ at 3.4 times.", "The heat capacity is 1.53 MJ/(m³ K). In displacements as large as classical thermal motion's, the cubic forces are 37% of the harmonic ones. The strongest bonds set that figure, which says little of a loosely held atom. Over all the modes, most of which carry little heat, the phonons' widths are on average 13.1% of their frequencies. Four-phonon collisions make 18% of the scattering of those that carry the heat.", "Half of the heat is carried by phonons below 33 cm⁻¹, and nine tenths below 95, in a spectrum that reaches 287. Half is carried by free paths of over 7.9 nm, in modes that hold 0.77% of the heat capacity. Half is carried by phonons that are faster than 2.0 km/s, and half by those that live longer than 3.4 ps. These medians follow whichever modes still carry the heat, so more scattering can raise them.", "By frequency, in steps of 20 cm⁻¹ from zero, the shares of the heat are 23, 40, 16, 7, 4, 2, 2 and 2%, with 4% above 160. By branch, counted from the lowest at each wavevector, the first 6 carry 24, 27, 27, 5, 2 and 2%, and the other 33 together 15%.", "These are the 8 modes with the largest shares of the heat on this mesh of 630 wavevectors, each with its number of equivalent wavevectors, its frequency, speed and lifetime, and their joint share: branch 3 at q = (0, 1/7, 0), ×2, 24 cm⁻¹, 3.7 km/s, 9.4 ps, 2.4%; branch 3 at q = (1/5, 0, 0), ×2, 17 cm⁻¹, 3.6 km/s, 15 ps, 2.4%; branch 3 at q = (1/5, 1/7, 0), ×4, 28 cm⁻¹, 3.7 km/s, 5.7 ps, 2.2%; branch 3 at q = (1/5, 1/7, −1/9), ×4, 33 cm⁻¹, 3.7 km/s, 5.7 ps, 2.2%; branch 3 at q = (1/5, 0, −1/9), ×2, 26 cm⁻¹, 4.1 km/s, 8.1 ps, 2.1%; branch 3 at q = (0, 1/7, 1/9), ×4, 35 cm⁻¹, 3.9 km/s, 4.4 ps, 2.0%; branch 3 at q = (0, 0, 1/9), ×2, 24 cm⁻¹, 4.0 km/s, 7.4 ps, 1.9%; branch 2 at q = (0, 1/7, 0), ×2, 14 cm⁻¹, 2.2 km/s, 19 ps, 1.7%. The modes nearest Γ also stand for the longer waves that the mesh misses, so their shares, and those of the lowest frequencies, depend on the mesh. The four-phonon rates are sampled at random, so the lifetime and share of a mode that is scattered mostly that way can be far off.", "It would be 13% higher without four-phonon scattering, the same with one isotope of each element, and the same by relaxation times, which treat every collision as resisting the flow. Tunnelling between modes gives 44% of it, or 0.33 W/(m K), which is left out of the shares of the heat above. Our own correction for the longest sound waves, which phono3py's mesh samples poorly, gives 8% of the conductivity. In grains of 100 nm, whose walls scatter every phonon, it is 0.71 W/(m K), or 93% as much. That includes 0.33 W/(m K) of tunnelling, which was calculated again with the walls' scattering added to the modes' widths. Of the heat in those grains, tunnelling aside, half is carried below 35 cm⁻¹ and nine tenths below 105, and the lowest three branches carry 74%. With tunnelling, the conductivity within such a grain is 0.62 W/(m K) along a, 0.70 along b and 0.83 along c. Tunnelling isn't calculated again for the mean values without four-phonon scattering and with one isotope of each element, but is held at 0.33 W/(m K).", "By the fitted force constants, the lowest optical mode at Γ is 62 cm⁻¹, with 49% of its kinetic energy on Cl (39% on Cl3), 27% on Mn (27% on Mn2) and 24% on K; and the lowest mode of the waves that double the cell, at the zone-boundary point q = (1, 0, 0), is 29 cm⁻¹, moving the atoms mostly along b, with 54% of its kinetic energy on Cl (21% on Cl2 and 18% on Cl1) and 44% on Mn (34% on Mn2). Under 40 cm⁻¹ the fit can be off by tens of cm⁻¹, and can hide a weak instability. A mode can be low because its atoms are heavy, so these shares needn't show which atom is held most loosely.", "At 600 K its phonons are strongly damped. Heat then also shifts their frequencies, which is left out, and can change the value by a third or more.", "A separate calculation of its harmonic spectrum, by frozen waves, found no imaginary mode at its own wavevectors."]}, "run_times": {"this_property": ["Drawing of randomly displaced supercells: 2 s on 4 vCPUs (AMD EPYC).", "r²SCAN+U+rVV10 single point, 58 runs (spin-polarised): from 10 s (78 atoms, 1 k-point) to 2.8 min (130 atoms, 2 k-points) on 16 vCPUs, summing to 32 min.", "PBEsol+U single point, 2 runs (26 atoms, spin-polarised): 8 s (18 k-points) and 14 s (60 k-points) on 16 vCPUs.", "PBEsol+U relaxation (26 atoms, 18 k-points, spin-polarised, 5 steps): 11 s on 16 vCPUs (AMD EPYC).", "PBEsol+U single point with band energies, 2 runs (26 atoms, 60 k-points, spin-polarised): 31 s (bands at 63 k-points) and 31 s (bands at 29 k-points) on 16 vCPUs.", "PBEsol+U DFPT permittivity and Born charges with their ground state (26 atoms, 18 k-points, further k-points of its own for the field's response, spin-polarised): 37 s on 16 vCPUs (AMD EPYC).", "phono3py and FourPhonon, phonon Boltzmann transport with three-phonon scattering and randomly sampled four-phonon processes, after a fit of force constants to given forces (13 atoms, 630 three-phonon q-points): 8.3 min on 16 vCPUs (AMD EPYC).", "Together these used 11 vCPU-hours."]}}